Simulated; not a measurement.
{"formula": "Sr2Mn(CO3)F5", "space_group": "P2_1/c", "property": "orbital make-up of the electronic states", "method": {"name": "r²SCAN+U (U = 1.7 eV on Mn), with Löwdin's projections of the states", "program": "our DFT code", "known_error": "In our tests on eleven compounds of Cr to Ni, VASP's U, which acts on other orbitals than our DFT code's, gave the d states 1 to 9 points more of the valence edge, in one made the lowest empty state another band's, and moved the d states' centre up by up to 0.4 eV and the anion's p down by up to 0.6 in the five where those were compared, while another choice of orbitals often changes a share by 10 to 60% of itself."}, "notes": ["Our DFT code projects the states on free atoms' orbitals, made orthogonal by Löwdin's method, and our own script averages over energy, so counts and shares are approximate.", "A shell's centre is the mean energy of the middle 80% of its filled states, over all its element's atoms, and its marks are the means around their 10% and 90% points. Its count includes its share of the bonds, so a formally empty shell has one too.", "What a shell has below the lowest energy that is counted, as in the 2s bands of N, O and F, is left out, so its count can be short.", "Energies are from the valence-band top, and states are counted down to −12 eV. A shell may have gaps between its marks, so its centre is a mean and needn't be a level. Weight in a distant band can pull a mark far out, and the centre too.", "The U lowers the filled states of the shell that it acts on and raises the empty ones, so these figures depend on its size.", "The shares of the highest filled and the lowest empty state are means over any states that are degenerate with them. Those within 0.3 eV can differ, since a flatter band nearby can outweigh that state.", "The rest of the states lies in shells that aren't named, such as most elements' outer s, or in no orbital, as between the atoms. Most metals' empty p shells aren't projected on, so their neighbours' counts and shares take in part of that weight.", "The empty d shell of Sr is projected on for the shares, and not for the counts.", "The d shell of Sr is wide enough to take in part of the neighbours' states, so its weight in the filled states can be too high.", "The remaining notes are on the crystal's structure and ground state.", "In our tests on five chlorides and bromides, the gap in r²SCAN with a U was up to 1.5 eV too narrow. We have tested no fluoride, whose gap may be several eV too narrow.", "r²SCAN+U can choose the wrong magnetic order, or give one to a crystal that really has none."], "caution": "The crystal's structure or ground state is in some doubt; see the notes after the results.", "values": {"filled_shells": {"Mn 3d": {"electrons_per_atom": 4.8, "centre_eV": -3.76, "lower_mark_eV": -6.1, "upper_mark_eV": -0.9}, "C 2p": {"electrons_per_atom": 1.4, "centre_eV": -6.46, "lower_mark_eV": -7.1, "upper_mark_eV": -5.5}, "O 2p": {"electrons_per_atom": 4.8, "centre_eV": -3.65, "lower_mark_eV": -7.6, "upper_mark_eV": -1.2}, "F 2p": {"electrons_per_atom": 5.7, "centre_eV": -3.88, "lower_mark_eV": -5.4, "upper_mark_eV": -2.6}}, "shares_within_0.3_eV_of_the_valence_band_top_percent": {"Mn 3d": 49, "F 2p": 38, "O 2p": 9, "Sr 4d": 1, "the rest": 3}, "shares_within_0.3_eV_of_the_conduction_band_bottom_percent": {"Mn 3d": 60, "F 2p": 20, "O 2p": 15, "Sr 4d": 1, "the rest": 4}, "shares_of_the_highest_filled_state_percent": {"Mn 3d": 46, "F 2p": 40, "O 2p": 12, "the rest": 2}, "shares_of_the_lowest_empty_state_percent": {"Mn 3d": 61, "F 2p": 18, "O 2p": 15, "Sr 4d": 1, "the rest": 5}, "other_spins_edge_below_the_valence_band_top_eV": 0.83, "other_spins_edge_above_the_conduction_band_bottom_eV": 2.13, "top_and_bottom_have_opposite_spins": false}, "structure": {"cell": {"a": 5.539, "b": 8.881, "c": 13.715, "beta": 106.89}, "sites": [["Sr", "4e", 0.1965, 0.1441, 0.4118], ["Sr", "4e", 0.1929, 0.6097, 0.4031], ["Mn", "4e", 0.3094, 0.1249, 0.6705], ["C", "4e", 0.3184, 0.621, 0.64], ["O", "4e", 0.0862, 0.62, 0.5864], ["O", "4e", 0.3631, 0.6233, 0.7387], ["O", "4e", 0.495, 0.6197, 0.598], ["F", "4e", 0.0156, 0.6276, 0.9296], ["F", "4e", 0.1653, 0.5537, 0.2281], ["F", "4e", 0.1902, 0.2171, 0.2348], ["F", "4e", 0.3921, 0.2136, 0.0732], ["F", "4e", 0.4128, 0.5133, 0.084]], "relaxed_in": "r²SCAN+U (U = 1.7 eV on Mn)", "starting_structure": "a calculated one from the Materials Project"}, "ground_state": {"method": "r²SCAN+U", "program": "our DFT code", "energy_above_hull_meV_per_atom": 10, "magnetic_order": "ferromagnetic", "kind_of_order_is_decided_in_this_method": false}, "notes_on_the_results": {"notes": ["The remaining notes are on the crystal's structure and ground state.", "The magnetic order is undecided, since the lowest states are too close to rank with confidence.", "The gap depends on the order: in r²SCAN+U and on the same k-points, another state, with opposed spins and no net moment, has a gap that is 0.11 eV wider.", "The electrons with a U may settle in several states, and this is the lowest that a search found in this cell."]}, "run_times": {"this_property": ["Our DFT code, r²SCAN+U single point with density of states, 2 runs (48 atoms, 45 k-points, 350-point k-mesh for the density of states, spin-polarised): 5.9 to 6.2 min each on 16 vCPUs (AMD EPYC).", "Of these, the runs added for the analysis of the shells (methods run: r²SCAN+U) used 1.7 vCPU-hours.", "Of these, the runs added for the analysis of the band edges (methods run: r²SCAN+U) used 95 vCPU-minutes.", "A calculation may also rest on runs that weren't added for it."]}}